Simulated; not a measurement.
{"formula": "Cu6ZrWS8", "space_group": "F-43m", "property": "band gap under pressure", "method": {"name": "r²SCAN, from cells of slightly less and more volume with the shape and atoms relaxed, at 0 K", "program": "dft", "known_error": "In our tests of r²SCAN on nine mostly stiff crystals without moments, the gap's dE/d ln V was on average 1.0 eV from the measured one and its dE/dP 7 meV per GPa, though a soft crystal's error per GPa can be many times that."}, "notes": ["The slopes leave out spin–orbit coupling, which can change them.", "The remaining notes are on the crystal's structure and ground state.", "r²SCAN puts Cu's and Ag's filled d levels too high, so such a compound's gap is typically 0.6 to 1.1 eV too narrow, and can close."], "caution": "Some of these results are doubtful; see the notes after them.", "values": {"gap_slope_with_pressure_meV_per_GPa": 16.4, "gap_slope_with_log_volume_eV": -0.7, "least_direct_gap_slope_with_log_volume_eV": null, "hydrostatic_bulk_modulus_GPa": 42.7}, "structure": {"cell": {"a": 10.996}, "sites": [["Cu", "24f", 0.2539, 0, 0], ["Zr", "4a", 0, 0, 0], ["W", "4b", 0.5, 0.5, 0.5], ["S", "16e", 0.1258, 0.1258, 0.1258], ["S", "16e", 0.6185, 0.6185, 0.6185]], "relaxed_in": "r²SCAN", "starting_structure": "a calculated one, made by putting other elements into a structure from the Materials Project or the Crystallography Open Database and relaxing it with the learned potential PET-OMat"}, "ground_state": {"method": "r²SCAN", "program": "dft", "energy_above_hull_meV_per_atom": 32, "band_gap_eV": 1.45, "band_gap_with_spin_orbit_eV": 1.39, "magnetic_order": "none"}, "notes_on_the_results": {"notes": ["With 2% less and more volume (steps of 0.02 in ln V), and the shape and atoms relaxed, the pressure changes by +0.89 and −0.82 GPa, which is a bulk modulus of 42.7 GPa.", "The r²SCAN gap changes by +13 meV when squeezed and by −15 meV when stretched, so dE/d ln V is −0.70 eV and dE/dP is 16.4 meV per GPa.", "The least direct gap is given no slope, since the cell folds the bands of a smaller one.", "A slope of under 1 eV in the volume is within the method's error, so even its sign is unsure."]}, "run_times": {"this_property": ["r²SCAN relaxation in a fixed cell, 3 runs (16 atoms, 5×5×5 k-mesh): from 10 s (2 steps) to 13 s (3 steps) on 16 vCPUs (AMD EPYC), summing to 36 s.", "r²SCAN single point with band energies, 3 runs (16 atoms, 3×3×3 k-mesh, bands at 10 k-points): 16 to 17 s each on 4 vCPUs (AMD EPYC), summing to 50 s.", "Together these used 13 vCPU-minutes."]}}